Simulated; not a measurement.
{"formula": "Ra4AcIr3O12", "space_group": "C2/m", "property": "refractive index and optical absorption", "method": {"name": "r²SCAN by independent particles, moved to HSE06's gap, without excitons, local fields, phonons or spin–orbit coupling", "program": "dft", "known_error": "Our tests don't cover a spectrum that fails its checks."}, "notes": ["Coordinates of k are in the reciprocal axes of the conventional cell.", "The remaining notes are on the crystal's structure and ground state.", "Nearly all the compounds of Ra from which the hull is built are copies of like elements' compounds, so a missing competing phase is likelier than usual.", "The ground state's two gaps alone don't show whether spin–orbit coupling has inverted the bands.", "The magnetic orders were compared without spin–orbit coupling, which is strong on Ir, and can change which is lowest.", "r²SCAN can choose the wrong magnetic order, or give one to a crystal that really has none."], "caution": "Some of these results are doubtful; see the notes after them.", "values": {"refractive_index_at_589_nm": null, "onset_of_direct_absorption_at_1_per_μm_eV": null}, "structure": {"cell": {"a": 10.406, "b": 6.101, "c": 10.823, "beta": 109.09}, "sites": [["Ra", "4i", 0.1303, 0, 0.3918], ["Ra", "4i", 0.2778, 0, 0.8347], ["Ac", "2a", 0, 0, 0], ["Ir", "2d", 0, 0.5, 0.5], ["Ir", "4i", 0.4205, 0, 0.2529], ["O", "4i", 0.2335, 0, 0.1442], ["O", "4i", 0.3857, 0, 0.6201], ["O", "8j", 0.038, 0.2693, 0.853], ["O", "8j", 0.1126, 0.2649, 0.622]], "relaxed_in": "r²SCAN", "starting_structure": "a guess, made by putting other elements into another crystal's structure, with its cell estimated from like compounds, by learned potentials and a fit to DFT's volumes"}, "ground_state": {"method": "r²SCAN", "program": "dft", "energy_above_hull_meV_per_atom": 0, "magnetic_order": "antiferromagnetic"}, "notes_on_the_results": {"notes": ["The unshifted direct gap is under 0.15 eV. The dipoles grow as one over that gap, and a shift doesn't shrink them, so the absorption near the edge can be far too high. So none of the figures in these notes is given as a value.", "Optical spectrum by independent particles, in the DFT code with r²SCAN, without excitons, local fields, phonons or spin–orbit coupling. Every transition is moved up by 1.19 eV, which makes the least direct gap 1.34 eV, as in HSE06. That is also its band gap, to within 0.02 eV.", "The transition across r²SCAN's least direct gap, at a point near k = (0, 0.4, 0.47), is weak: its Kane energy 2|p|²/m is 0.08 eV, as a mean over polarisations. No transition at that point up to 3.0 eV higher has a mean Kane energy of 1 eV. But absorption is strong just above that gap, from transitions at other k-points, so this one doesn't describe the edge, which is given no Kane energy.", "Averaged over polarisations, absorption reaches 1 per μm (10⁴ cm⁻¹) at 1.34 eV, which is 0.01 eV above the band gap of 1.32 eV, and 10 per μm at 1.34 eV. At 589 nm (2.10 eV) it is 9.6 per μm.", "Up to 8 eV, the mean ε₂, smoothed by 0.1 eV, has peaks of 10 at 1.4 eV, 11 at 2.6 eV, 1.5 at 4.5 eV and 1.2 at 5.1 eV.", "With the ions held, the mean permittivity is 8.13 in the static limit, for a long-wave index of 2.85 and a birefringence of 0.627. At 589 nm the mean refractive index is 2.13 (0.85 at 7° from a, 1.73 along b and 3.16 nearly perpendicular to the ab plane), with a birefringence of 2.303. That photon's energy lies above the direct gap, so the index there is the real part of a complex one, and can change fast with the wavelength. The mean index rises by 1.6476 from 656 to 486 nm, for an Abbe number of 0.7, which doesn't count, since the crystal absorbs at or near those wavelengths.", "Sunlight (AM1.5G) offers 35.4 mA/cm² above the band gap of 1.32 eV, of which a film 500 nm thick on a mirror, with no reflection at its front, absorbs 35.1. With only the radiative loss of a perfect absorber with that gap, the film's efficiency would be 33.2%.", "The shift exceeds the gap that it corrects, so the strength of the absorption near the edge is uncertain. In a magnet one shift for all transitions is crude, and those within an ion's own shell, which colour many such crystals, are missing. If p, d or f levels of Ir form a band edge, spin–orbit coupling mixes them, which can brighten a weak or forbidden transition, though not one that parity forbids.", "HSE06 can hold up moments and open a false gap in a compound of a 4d or 5d metal that is really a metal, as many ruthenates and molybdates are.", "The remaining notes are on the crystal's structure and ground state.", "Without a U, the gap in r²SCAN of a compound with moments on an open d shell can be several times too narrow."]}, "run_times": {"this_property": ["HSE06 single point with band energies (20 atoms, 18 k-points, bands at 9 k-points, spin-polarised): 2.2 min on 32 vCPUs (Intel Xeon).", "r²SCAN single point with independent-particle optics, 2 runs (20 atoms, 108 k-points, spin-polarised): 2.8 min (1 k-point for the optics, 71 empty bands) and 1.7 h (114 empty bands, k·p interpolation between the k-points) on 16 vCPUs (Intel Xeon).", "Together these used 28 vCPU-hours."]}}